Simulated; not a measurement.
{"formula": "MnH2CPO6", "space_group": "C2/m", "property": "vacancy", "of": {"defect": "O vacancy", "site": ["O", "8j", 0.2084, 0.39, 0.4926], "charge": 0}, "method": {"name": "r²SCAN+U (U = 1.7 eV on Mn) supercell, relaxed in a fixed cell", "program": "dft", "known_error": ""}, "notes": ["It is in an antiferromagnetic supercell of 88 atoms that repeats every 10.4 Å.", "With a U, the energy of elemental O has a shift that is fitted to measured formation enthalpies.", "In the compound the chemical potential of O is at most its element's, and wherever it is lower, the vacancy costs less by as much.", "Only the neutral defect was calculated, though in a crystal with a gap a charged one may cost less.", "An element's sites are numbered in the order in which the structure lists them.", "The remaining notes are on the crystal's structure and ground state.", "In our tests on oxides of divalent Mn or Ni, the gap in r²SCAN with a U was mostly too narrow, by up to 1.8 eV.", "r²SCAN+U can choose the wrong magnetic order, or give one to a crystal that really has none."], "caution": "Some of these results are doubtful; see the notes after them.", "values": {"formation_energy_with_its_atom_put_in_its_element_eV": 3.49, "element_as": "O₂'s fitted energy", "change_of_net_moment_muB": 0.0}, "structure": {"cell": {"a": 5.999, "b": 15.053, "c": 5.517, "beta": 111.87}, "sites": [["Mn", "4g", 0, 0.1922, 0], ["H", "8j", 0.2213, 0.4049, 0.3228], ["C", "4i", 0.103, 0, 0.9478], ["P", "4h", 0, 0.329, 0.5], ["O", "8j", 0.1114, 0.2758, 0.7503], ["O", "8j", 0.1787, 0.0744, 0.9106], ["O", "8j", 0.2084, 0.39, 0.4926]], "relaxed_in": "r²SCAN+U (U = 1.7 eV on Mn)", "starting_structure": "a measured one from the Crystallography Open Database"}, "ground_state": {"method": "r²SCAN+U", "program": "dft", "energy_above_hull_meV_per_atom": 25, "magnetic_order": "antiferromagnetic"}, "notes_on_the_results": {"notes": ["Of the sites that DFT relaxed, the cheapest is O3.", "Relaxing moves the nearest atom, H, by 0.74 Å inwards. The distances that shorten by 0.4 Å or more, to under 3.6 Å, are 1 H–P from 2.23 to 1.40 Å, 1 H–Mn from 3.77 to 3.14 Å, 1 H–O from 3.11 to 2.36 Å, 1 H–O from 3.31 to 2.36 Å, 1 H–O from 3.39 to 2.97 Å, 1 C–H from 4.02 to 3.55 Å and 2 more, which may include new bonds.", "The crystal's gap in r²SCAN+U is 3.31 eV, and the vacancy leaves no level deep in it, and no free electrons or holes. Its filled levels lie in the valence band or near it, so any electrons that it frees lie that low, which doesn't rule out a deep donor.", "Taken as a simple anion's, the vacancy frees two electrons. A U can hold them on single atoms, so relaxations were started with them on chosen atoms, and with none chosen. In the lowest, no single atom with a U takes up much of them. Every start ended in that state. Other placements may be lower.", "A learned potential (PET-OMat) gave DFT its first guess, and found no other low minimum by pushing the atoms around this vacancy. Further sites were relaxed only with that potential, which puts O1 and O2 higher, though it can misrank them."]}, "run_times": {"this_property": ["The learned potential PET-OMat, relaxations of a supercell with a vacancy (87 atoms, 3 defect positions): 3.6 min on 16 vCPUs (Intel Xeon).", "r²SCAN+U relaxation in a fixed cell, 4 runs (8 k-points, spin-polarised): from 45 s to 58 s (both of those: 87 atoms, 7 steps) on 16 vCPUs, summing to 3.4 min.", "r²SCAN+U single point, 3 runs (spin-polarised): from 7 s (44 atoms, 16 k-points) to 53 s (87 atoms, 24 k-points) on 16 vCPUs, summing to 72 s.", "Together these used 2.2 vCPU-hours.", "Its runs, timed or not, include those on the perfect crystal, but not any shared ones behind its element's energy."]}}